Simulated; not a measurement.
{"formula": "La2Ni3Sb4", "space_group": "P-4m2", "property": "relaxed structure and formation energy", "method": {"name": "r²SCAN", "program": "dft", "known_error": "On compounds other than oxides and halides in our tests, it missed measured formation enthalpies by 0.06 eV per atom and volumes by 1.6% on average. Its competing phases and elements may have used any of our builds. Put on one zero, their energies agreed within 0.13 meV per atom in nine of ten, but about one magnetic run in fifty ended in another state."}, "notes": ["A learned potential took the relaxation's first steps, and DFT finished it. No distortion of lower symmetry was looked for, except any that an order of spins or orbitals brings, so the crystal may be unstable against one.", "The values with spin–orbit coupling rest on a further run, with no atom moved. All the others leave it out.", "The hull is built from a list of measured and predicted phases of these elements, in the same method. Most of those were relaxed by a learned potential and then loosely by DFT, which in a few left the potential's cell as it was.", "In our tests the cohesive energies of 22 transition metals missed by 0.4 eV per atom on average, and a compound carries its elements' errors in proportion.", "The states at the Fermi level are averaged over about 0.1 eV.", "A label such as Ni1 counts that element's sites, in the structure's order.", "The formation energy is relative to double hcp La, ferromagnetic fcc Ni and rhombohedral Sb.", "Our list of phases has no other structure of this formula, so none was compared."], "structure": {"cell": {"a": 4.397, "c": 10.47}, "sites": [["La", "2g", 0, 0.5, 0.2565], ["Ni", "1a", 0, 0, 0], ["Ni", "1b", 0.5, 0.5, 0], ["Ni", "1c", 0.5, 0.5, 0.5], ["Sb", "2g", 0, 0.5, 0.607], ["Sb", "2g", 0, 0.5, 0.8868]], "relaxed_in": "r²SCAN", "before_relaxation": {"source": "a guess, made by putting other elements into a known structure and scaling its cell", "space_group": "P-4m2", "cell": {"a": 4.419, "c": 10.746}, "sites": [["La", "2g", 0, 0.5, 0.256], ["Ni", "1a", 0, 0, 0], ["Ni", "1b", 0.5, 0.5, 0], ["Ni", "1c", 0.5, 0.5, 0.5], ["Sb", "2g", 0, 0.5, 0.6052], ["Sb", "2g", 0, 0.5, 0.884]]}}, "values": {"formation_energy_eV_per_atom": -0.774, "energy_above_hull_meV_per_atom": 36, "cohesive_energy_eV_per_atom": 4.33, "band_gap_eV": 0.0, "states_at_fermi_level_per_eV_per_atom": 0.44, "unenhanced_sommerfeld_coefficient_mJ_per_K2_per_mol_of_atoms": 1.03, "density_g_per_cm3": 7.72, "volume_Å3_per_atom": 22.49, "magnetic_order": "none", "formation_energy_with_spin_orbit_eV_per_atom": -0.772, "band_gap_with_spin_orbit_eV": 0.0, "states_at_fermi_level_with_spin_orbit_per_eV_per_atom": 0.44, "dimensions_of_bonding": 3, "is_polar": false, "nearest_neighbours_Å": {"Ni–Sb": 2.47, "La–Ni": 3.37}, "neighbours": {"La": "6 Ni (2 at 3.37 and 4 at 3.47 Å) and 9 Sb (4 at 3.42, 4 at 3.45 and 1 at 3.67 Å) [1 more Sb at 3.87 Å]", "Ni1": "4 Sb at 2.50 Å, 4 Ni at 3.11 Å and 4 La at 3.47 Å", "Ni2": "4 Sb at 2.50 Å, 4 Ni at 3.11 Å and 4 La at 3.47 Å", "Ni3": "4 Sb at 2.47 Å and 4 La at 3.37 Å", "Sb1": "2 Ni at 2.47 Å (126° apart), 1 Sb at 2.93 Å and 5 La (4 at 3.42 and 1 at 3.67 Å)", "Sb2": "4 Ni at 2.50 Å, 1 Sb at 2.93 Å and 4 La at 3.45 Å [1 more La at 3.87 Å]"}, "lowest_mixture_of_other_formulas": [{"formula": "LaNi2Sb2", "space_group": "P4/nmm", "share_of_atoms": 0.556, "formation_energy_eV_per_atom": -0.742, "structure_is_by_analogy": true}, {"formula": "LaSb", "space_group": "Fm-3m", "share_of_atoms": 0.222, "formation_energy_eV_per_atom": -1.534, "structure_is_from": "the Materials Project"}, {"formula": "NiSb", "space_group": "P6_3/mmc", "share_of_atoms": 0.222, "formation_energy_eV_per_atom": -0.255, "structure_is_from": "the Materials Project"}], "energy_above_that_mixture_meV_per_atom": 36}, "notes_on_the_results": {"notes": ["No lower state came from starting with parallel or opposed spins."]}, "run_times": {"relaxation_and_ground_state": ["The learned potential PET-OMat, first guess at the structure, which DFT may not use (9 atoms): 8 s on 4 vCPUs (AMD EPYC).", "r²SCAN single point, 9 runs (9 atoms): from 14 s (192 k-points, light settings) to 29 s (432 k-points) on 4 vCPUs (AMD EPYC), summing to 3.2 min.", "r²SCAN single point, 2 runs (18 atoms, 96 k-points, spin-polarised, light settings): 18 to 19 s each on 16 vCPUs (AMD EPYC).", "r²SCAN relaxation (9 atoms, 196 k-points, 5 steps): 34 s on 4 vCPUs (AMD EPYC).", "r²SCAN single point with band energies (9 atoms, 256 k-points, bands at 115 k-points): 10 s on 16 vCPUs (AMD EPYC).", "r²SCAN single point with density of states (9 atoms, 147 k-points, 1,176-point k-mesh for the density of states): 36 s on 4 vCPUs (AMD EPYC).", "r²SCAN+SOC single point with density of states (9 atoms, 147 k-points, 1,176-point k-mesh for the density of states): 31 s on 16 vCPUs (AMD EPYC).", "Together these used 39 vCPU-minutes."]}}